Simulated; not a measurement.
{"material": "amorphous Hf₁O₁.₇₁N₀.₁₉ on monolayer MoS₂", "family": "amorphous insulators on monolayer channels", "design": {"channel": "MoS2", "host": "Hf", "guest": null, "share": 0.3, "nitrogen": 0.1}, "what": "one periodic stack of amorphous Hf₁O₁.₇₁N₀.₁₉ and monolayer MoS₂, with two interfaces", "formula": "Hf38Mo12H8N8O68S24", "method": "A stack is periodic, with one perfect trigonal prismatic sheet of 12 formula units between the two faces of a film of the insulator. The film was melted and quenched alone by the learned potential PET-MAD, with every mass set to 25 u, and four hydrogens on each face, which extra anions balance (two H₂O in an oxide). Restraints kept it within 21 Å, the anions apart, and each hydrogen on an anion near its face. That potential, with D3's dispersion, laid the sheet on the film and set the stack's height. Then r²SCAN+rVV10 relaxed its atoms for up to about eight steps at Γ, and r²SCAN at one other k-point lined up the sheet and the film's middle by the potentials at their atoms. The insulator's edges are medians over 6 cells of the glass alone, which PET-MAD quenched and r²SCAN relaxed. They are from PBE0 with 1/ε∞ of exact exchange, in one snapshot of PET-MAD's zero-point and 300 K vibrations. The sheet is cut from the 2H crystal, as r²SCAN+rVV10 relaxes that. Its edges are the free sheet's in HSE06, each moved as spin–orbit coupling moves r²SCAN's. The code is our DFT code, but for the crystal, the spin–orbit shifts and the glass's ε∞, which are VASP's.", "check_against_measurements": {"summary": "This method failed its check, against 20 barriers for holes by photoemission on MoS₂ and WS₂ of one or more layers. A change of insulator was 1.31 eV off (root mean square), where 0.5 was allowed and predicting no change gives 1.28. The values were 1.0 eV off, and the worst, one each of TiO₂ and ZnO, 2.5 eV. Three changes of channel on silica were 0.95 eV off, against 0.57. Six conduction edges by internal photoemission were from 0.4 eV too low to 1.4 eV too high. These figures are from before hydrogen was tethered to the anions in the melt. The channel's gap, which the barrier for electrons subtracts, is unchecked, as are the density, the permittivity and the bonds.", "properties": {}}, "caveats": ["The barriers rest on the dipoles of the film's faces, which the potential and the assumed amount of hydrogen set, and the standard errors leave that out. The potential feels no long-range field, and nothing keeps a film unpolarised. So a stack's barriers are for the film's middle, between faces whose own can differ by 2 eV. An insulator that is grown on a sheet may meet it quite differently, and its screening of the sheet's gap isn't included.", "A stack has a gap if r²SCAN gives it over 0.3 eV at its one k-point. The others are averaged in, and the mean is unsound if they are the majority.", "By our own rule, a cell is partly crystallised if its cations' strongest Bragg peak is over half a perfect crystal's. Glassy ones have 0.15 to 0.4 of it, and some lie between.", "The hybrid's gaps of these glasses can miss those of real films by about 2 eV either way. Silica's is 9.9 eV against a measured 8.9 (Afanas'ev and Stesmans, 2000).", "The quick quench leaves defects in some films, such as molecules of water, or silicon with under four anions."], "against_photoemission": "This very pair wasn't compared. In the check's HfO₂ on multilayer MoS₂, the barrier for holes is 0.19 eV above the median of 2 series of measurements (whose values span 0.2 eV). Nitrogen moves the valence edge, and this design may miss by another amount.", "this_stack": {"electron_barrier_ev": 2.358, "hole_barrier_ev": 0.85, "r2scan_gap_at_one_k_point_ev": 1.932}, "mean_of_all_stacks": {"electron_barrier_ev": 2.334, "hole_barrier_ev": 0.873, "percent_with_a_gap": 100.0}, "partly_crystallised": false, "strongest_bragg_peak_of_the_cations": 0.21, "closest_pair_across_without_hydrogen": {"atoms": "S–O", "angstrom": 3.02}, "hydrogens_on_no_anion": 0, "oxygens_with_two_or_more_hydrogens": 0, "quench_ps": 13.8, "structure_from_learned_potential": {"lattice_angstrom": [[11.0, 0.0, 0.0], [-5.5, 9.526, 0.0], [0.0, 0.0, 22.69]], "sites_fractional": [["Mo", 0.1824, 0.6746, 0.0706], ["S", 0.8494, 0.341, 0.0014], ["S", 0.8528, 0.3421, 0.138], ["Mo", 0.3479, 0.0069, 0.0716], ["S", 0.0165, 0.6758, 0.0018], ["S", 0.0151, 0.674, 0.1388], ["Mo", 0.1822, 0.1749, 0.0708], ["S", 0.8504, 0.8421, 0.0022], ["S", 0.8497, 0.8426, 0.1392], ["Mo", 0.3483, 0.508, 0.071], ["S", 0.0168, 0.1744, 0.0015], ["S", 0.0162, 0.1758, 0.1389], ["Mo", 0.5151, 0.8409, 0.071], ["S", 0.1833, 0.509, 0.0019], ["S", 0.1817, 0.508, 0.1391], ["Mo", 0.5145, 0.3428, 0.0711], ["S", 0.1828, 0.0082, 0.0025], ["S", 0.1813, 0.0081, 0.1399], ["Mo", 0.6825, 0.6772, 0.0705], ["S", 0.3485, 0.3416, 0.0023], ["S", 0.3479, 0.3421, 0.1397], ["Mo", 0.8504, 0.0083, 0.0703], ["S", 0.5141, 0.6745, 0.0027], ["S", 0.5151, 0.6751, 0.1395], ["Mo", 0.6842, 0.175, 0.0708], ["S", 0.3491, 0.8419, 0.0025], ["S", 0.3483, 0.8403, 0.1397], ["Mo", 0.8499, 0.5084, 0.0699], ["S", 0.516, 0.1758, 0.0042], ["S", 0.5164, 0.1756, 0.1394], ["Mo", 0.0157, 0.8416, 0.0708], ["S", 0.6821, 0.5095, 0.0023], ["S", 0.6829, 0.5111, 0.1378], ["Mo", 0.0172, 0.3414, 0.0697], ["S", 0.6821, 0.0075, 0.0022], ["S", 0.6842, 0.008, 0.1385], ["Hf", 0.0207, 0.5625, 0.4689], ["O", 0.0651, 0.0527, 0.4932], ["Hf", 0.5095, 0.7602, 0.611], ["Hf", 0.0862, 0.2634, 0.4821], ["O", 0.4764, 0.7293, 0.5147], ["N", 0.7228, 0.8187, 0.6119], ["Hf", 0.5722, 0.2118, 0.3037], ["O", 0.6194, 0.7769, 0.2986], ["O", 0.1097, 0.7318, 0.5222], ["N", 0.7037, 0.0325, 0.3818], ["Hf", 0.3137, 0.7757, 0.5053], ["N", 0.1937, 0.9167, 0.4211], ["Hf", 0.5132, 0.5138, 0.6863], ["Hf", 0.9002, 0.5277, 0.2984], ["O", 0.0331, 0.6145, 0.3788], ["Hf", 0.163, 0.523, 0.3554], ["O", 0.2661, 0.163, 0.5887], ["O", 0.4395, 0.2786, 0.282], ["Hf", 0.3752, 0.3283, 0.3535], ["O", 0.6182, 0.1283, 0.4695], ["O", 0.5646, 0.7527, 0.4056], ["N", 0.2458, 0.1978, 0.8302], ["O", 0.5869, 0.0392, 0.2672], ["Hf", 0.6451, 0.9352, 0.4641], ["N", 0.2296, 0.6056, 0.4485], ["Hf", 0.1414, 0.7105, 0.6447], ["O", 0.0984, 0.8632, 0.8148], ["O", 0.8626, 0.1371, 0.6427], ["O", 0.2941, 0.3375, 0.6868], ["O", 0.216, 0.713, 0.7259], ["O", 0.2039, 0.914, 0.6287], ["Hf", 0.7223, 0.7082, 0.3694], ["Hf", 0.8747, 0.8097, 0.6629], ["O", 0.7502, 0.298, 0.6996], ["Hf", 0.7326, 0.4299, 0.6346], ["Hf", 0.014, 0.6751, 0.7792], ["O", 0.3068, 0.7302, 0.3282], ["Hf", 0.7255, 0.6854, 0.5401], ["Hf", 0.398, 0.7164, 0.7514], ["O", 0.4884, 0.0714, 0.6418], ["O", 0.0648, 0.3797, 0.6723], ["O", 0.7703, 0.8675, 0.4978], ["O", 0.454, 0.1362, 0.749], ["Hf", 0.8451, 0.0168, 0.5703], ["O", 0.9283, 0.7702, 0.573], ["O", 0.4562, 0.0803, 0.8734], ["O", 0.1937, 0.2128, 0.4002], ["O", 0.0334, 0.4512, 0.2901], ["O", 0.3505, 0.9842, 0.5226], ["O", 0.0352, 0.4182, 0.5192], ["O", 0.4177, 0.0091, 0.3422], ["O", 0.747, 0.2799, 0.5806], ["O", 0.4413, 0.888, 0.434], ["O", 0.7261, 0.5942, 0.6735], ["O", 0.7828, 0.6471, 0.4485], ["O", 0.9844, 0.4774, 0.7878], ["O", 0.8214, 0.6199, 0.8049], ["Hf", 0.0896, 0.1908, 0.6624], ["O", 0.317, 0.478, 0.3618], ["O", 0.5647, 0.4005, 0.8722], ["O", 0.1613, 0.0731, 0.7113], ["O", 0.158, 0.0003, 0.3164], ["O", 0.9935, 0.7278, 0.6984], ["O", 0.8791, 0.9163, 0.7348], ["O", 0.9018, 0.9919, 0.8433], ["N", 0.5235, 0.9063, 0.7952], ["O", 0.5389, 0.8813, 0.685], ["O", 0.4809, 0.4144, 0.7687], ["O", 0.5423, 0.5268, 0.4958], ["O", 0.7708, 0.1122, 0.7669], ["Hf", 0.1256, 0.9421, 0.5525], ["O", 0.7549, 0.3193, 0.3479], ["O", 0.8167, 0.4105, 0.4568], ["Hf", 0.4088, 0.5716, 0.4475], ["Hf", 0.4298, 0.3643, 0.5599], ["Hf", 0.1902, 0.8274, 0.3367], ["N", 0.6557, 0.7548, 0.8711], ["Hf", 0.9506, 0.3404, 0.5976], ["Hf", 0.0667, 0.0208, 0.7966], ["Hf", 0.9217, 0.3104, 0.7403], ["O", 0.6195, 0.9754, 0.5592], ["O", 0.289, 0.3875, 0.5005], ["Hf", 0.2612, 0.3534, 0.7771], ["Hf", 0.5894, 0.0668, 0.7224], ["O", 0.8897, 0.8926, 0.3714], ["Hf", 0.6344, 0.573, 0.8247], ["O", 0.5981, 0.6917, 0.7583], ["O", 0.0597, 0.2345, 0.5731], ["O", 0.7103, 0.4913, 0.5515], ["O", 0.3069, 0.7325, 0.5947], ["O", 0.5001, 0.2512, 0.3918], ["Hf", 0.4406, 0.2246, 0.8288], ["Hf", 0.5594, 0.1249, 0.5583], ["O", 0.3129, 0.5439, 0.8022], ["Hf", 0.8045, 0.2301, 0.4152], ["Hf", 0.7327, 0.9101, 0.7941], ["Hf", 0.5293, 0.8868, 0.3396], ["Hf", 0.6452, 0.4326, 0.4542], ["Hf", 0.4089, 0.0574, 0.4336], ["O", 0.0021, 0.9984, 0.6157], ["O", 0.5389, 0.4951, 0.3914], ["Hf", 0.3475, 0.1315, 0.6678], ["O", 0.4941, 0.2576, 0.5069], ["O", 0.9612, 0.5269, 0.6219], ["O", 0.4018, 0.6163, 0.6777], ["O", 0.0546, 0.222, 0.7544], ["Hf", 0.0747, 0.0035, 0.4043], ["O", 0.5134, 0.5655, 0.5972], ["O", 0.723, 0.3695, 0.2464], ["O", 0.0196, 0.3361, 0.4088], ["O", 0.0494, 0.7217, 0.276], ["O", 0.7682, 0.5965, 0.3192], ["N", 0.5142, 0.334, 0.6406], ["O", 0.8568, 0.1331, 0.4907], ["H", 0.6373, 0.7742, 0.2572], ["H", 0.6563, 0.0529, 0.2378], ["H", 0.1011, 0.9869, 0.2821], ["H", 0.6849, 0.4049, 0.217], ["H", 0.4886, 0.0884, 0.9133], ["H", 0.4973, 0.9395, 0.8328], ["H", 0.5618, 0.7375, 0.8873], ["H", 0.7266, 0.7974, 0.9046]]}, "structure_after_r2scan": {"lattice_angstrom": [[11.0, 0.0, 0.0], [-5.5, 9.526, 0.0], [0.0, 0.0, 22.69]], "sites_fractional": [["Mo", 0.2142, 0.7057, 0.0698], ["S", 0.8811, 0.3726, 0.0007], ["S", 0.8831, 0.3738, 0.1384], ["Mo", 0.3801, 0.0387, 0.0699], ["S", 0.048, 0.7059, 0.0005], ["S", 0.0477, 0.706, 0.138], ["Mo", 0.2147, 0.2061, 0.07], ["S", 0.8809, 0.873, 0.0009], ["S", 0.8824, 0.8738, 0.1389], ["Mo", 0.38, 0.5386, 0.071], ["S", 0.0484, 0.2061, 0.0008], ["S", 0.0483, 0.2066, 0.1388], ["Mo", 0.5472, 0.8735, 0.0711], ["S", 0.2152, 0.5393, 0.0011], ["S", 0.2131, 0.5391, 0.1393], ["Mo", 0.5473, 0.3738, 0.0703], ["S", 0.2146, 0.0397, 0.0007], ["S", 0.2137, 0.0386, 0.1389], ["Mo", 0.7148, 0.7074, 0.0704], ["S", 0.381, 0.3734, 0.0014], ["S", 0.3803, 0.3721, 0.1395], ["Mo", 0.8819, 0.0399, 0.0698], ["S", 0.5457, 0.706, 0.0032], ["S", 0.5477, 0.7065, 0.1398], ["Mo", 0.7153, 0.2071, 0.0703], ["S", 0.3815, 0.8724, 0.0013], ["S", 0.3791, 0.8721, 0.1393], ["Mo", 0.8813, 0.5396, 0.0695], ["S", 0.5487, 0.2079, 0.0023], ["S", 0.5461, 0.2047, 0.1384], ["Mo", 0.0478, 0.8726, 0.0695], ["S", 0.7139, 0.5406, 0.0012], ["S", 0.7155, 0.5415, 0.1384], ["Mo", 0.0481, 0.3729, 0.0696], ["S", 0.7138, 0.0393, 0.0015], ["S", 0.7164, 0.0408, 0.1388], ["Hf", 0.0114, 0.5537, 0.4689], ["O", 0.0533, 0.0429, 0.4941], ["Hf", 0.4996, 0.7505, 0.6113], ["Hf", 0.0781, 0.2543, 0.4828], ["O", 0.4647, 0.7183, 0.5142], ["N", 0.7138, 0.8089, 0.6115], ["Hf", 0.5658, 0.2013, 0.3052], ["O", 0.6102, 0.7673, 0.2989], ["O", 0.0996, 0.7206, 0.5226], ["N", 0.6892, 0.0235, 0.3818], ["Hf", 0.3038, 0.7661, 0.5058], ["N", 0.1826, 0.9058, 0.4218], ["Hf", 0.5039, 0.5058, 0.6864], ["Hf", 0.8906, 0.5181, 0.2994], ["O", 0.0207, 0.6026, 0.3785], ["Hf", 0.1528, 0.5115, 0.3554], ["O", 0.2564, 0.1547, 0.5899], ["O", 0.4358, 0.27, 0.2818], ["Hf", 0.3682, 0.3193, 0.3527], ["O", 0.6078, 0.1182, 0.4699], ["O", 0.554, 0.7433, 0.4054], ["N", 0.2384, 0.1905, 0.8299], ["O", 0.5777, 0.0282, 0.2665], ["Hf", 0.6341, 0.9245, 0.4644], ["N", 0.2186, 0.5956, 0.4487], ["Hf", 0.1308, 0.7001, 0.6445], ["O", 0.0895, 0.8547, 0.8146], ["O", 0.8511, 0.1264, 0.6417], ["O", 0.2844, 0.3295, 0.6876], ["O", 0.2062, 0.7029, 0.7258], ["O", 0.1923, 0.9031, 0.629], ["Hf", 0.7124, 0.6981, 0.3699], ["Hf", 0.8661, 0.8009, 0.6629], ["O", 0.743, 0.2903, 0.6993], ["Hf", 0.7226, 0.4204, 0.6348], ["Hf", 0.0067, 0.6668, 0.7792], ["O", 0.2948, 0.7187, 0.3285], ["Hf", 0.7164, 0.6754, 0.5405], ["Hf", 0.389, 0.7087, 0.7517], ["O", 0.4779, 0.061, 0.642], ["O", 0.0533, 0.3688, 0.672], ["O", 0.7587, 0.856, 0.4978], ["O", 0.4475, 0.1301, 0.7494], ["Hf", 0.8369, 0.0067, 0.5699], ["O", 0.9189, 0.7602, 0.5734], ["O", 0.4443, 0.0733, 0.8756], ["O", 0.1931, 0.2028, 0.402], ["O", 0.0254, 0.4439, 0.2889], ["O", 0.3391, 0.9747, 0.5229], ["O", 0.023, 0.4065, 0.5187], ["O", 0.4057, 0.9983, 0.342], ["O", 0.7347, 0.2689, 0.5811], ["O", 0.4299, 0.8781, 0.4344], ["O", 0.7165, 0.5859, 0.6724], ["O", 0.7729, 0.6364, 0.4487], ["O", 0.9761, 0.4684, 0.7879], ["O", 0.8127, 0.6119, 0.8038], ["Hf", 0.0816, 0.182, 0.6619], ["O", 0.3064, 0.4666, 0.3615], ["O", 0.5596, 0.3942, 0.8723], ["O", 0.1524, 0.0637, 0.7112], ["O", 0.1465, 0.9908, 0.3166], ["O", 0.9827, 0.7156, 0.6986], ["O", 0.872, 0.9105, 0.7339], ["O", 0.8926, 0.9828, 0.8428], ["N", 0.5143, 0.9002, 0.7949], ["O", 0.533, 0.8731, 0.6856], ["O", 0.4716, 0.4067, 0.7692], ["O", 0.5327, 0.5171, 0.4959], ["O", 0.7629, 0.1042, 0.7668], ["Hf", 0.1173, 0.9338, 0.553], ["O", 0.7501, 0.3107, 0.3476], ["O", 0.8067, 0.4003, 0.4567], ["Hf", 0.3996, 0.5615, 0.4476], ["Hf", 0.4217, 0.3558, 0.56], ["Hf", 0.1788, 0.8167, 0.3371], ["N", 0.6477, 0.7477, 0.8704], ["Hf", 0.9385, 0.3291, 0.5972], ["Hf", 0.0585, 0.0127, 0.7962], ["Hf", 0.9133, 0.3014, 0.7406], ["O", 0.6075, 0.9636, 0.5588], ["O", 0.2789, 0.3794, 0.502], ["Hf", 0.252, 0.3462, 0.7777], ["Hf", 0.5811, 0.0587, 0.7223], ["O", 0.8812, 0.8811, 0.3714], ["Hf", 0.6265, 0.5654, 0.8239], ["O", 0.591, 0.6845, 0.7574], ["O", 0.0494, 0.2248, 0.5731], ["O", 0.6965, 0.4782, 0.5514], ["O", 0.2982, 0.7254, 0.5954], ["O", 0.4947, 0.2427, 0.3909], ["Hf", 0.4336, 0.2188, 0.829], ["Hf", 0.549, 0.1128, 0.5583], ["O", 0.308, 0.5381, 0.8033], ["Hf", 0.7957, 0.2202, 0.4164], ["Hf", 0.7255, 0.9036, 0.7928], ["Hf", 0.5172, 0.8754, 0.3395], ["Hf", 0.6356, 0.4221, 0.4545], ["Hf", 0.3987, 0.0483, 0.434], ["O", 0.9929, 0.989, 0.6158], ["O", 0.528, 0.4852, 0.3921], ["Hf", 0.3393, 0.123, 0.6685], ["O", 0.4819, 0.2466, 0.5062], ["O", 0.951, 0.5168, 0.6212], ["O", 0.3922, 0.6077, 0.6783], ["O", 0.0467, 0.2132, 0.7545], ["Hf", 0.0658, 0.9938, 0.4053], ["O", 0.5026, 0.5569, 0.5973], ["O", 0.7138, 0.362, 0.2456], ["O", 0.0111, 0.3238, 0.4082], ["O", 0.0376, 0.7131, 0.2762], ["O", 0.7556, 0.585, 0.3191], ["N", 0.5046, 0.326, 0.6413], ["O", 0.8463, 0.123, 0.4907], ["H", 0.6292, 0.7645, 0.2576], ["H", 0.657, 0.0472, 0.2418], ["H", 0.0833, 0.9708, 0.2839], ["H", 0.6667, 0.4023, 0.2241], ["H", 0.4854, 0.0847, 0.914], ["H", 0.4881, 0.9329, 0.8327], ["H", 0.5539, 0.7305, 0.8864], ["H", 0.7187, 0.7912, 0.9036]]}, "definitions": "The barrier for holes is the channel's valence edge less the insulator's, and that for electrons is the insulator's conduction edge less the channel's. By our own rule, the glass's valence edge passes over one filled level for every 20 anions, which in oxides usually puts it 0.2 to 0.7 eV under the highest, and with nitrogen can put it further. Its conduction edge passes over up to as many empty levels that are spread over fewer than ten atoms.", "run_times": ["r²SCAN and HSE06 on the channel in our DFT code, 2 runs (3 to 12 atoms): 8 to 30 s each on 16 vCPUs (AMD EPYC, Intel Xeon).", "melt, quench and vibrations of the glass with PET-MAD, 6 runs (99 atoms): 1,754 to 2,446 s each on 4 vCPUs (AMD EPYC).", "r²SCAN relaxation of the glass in our DFT code, 6 runs (99 atoms): 129 to 827 s each on 16 vCPUs (AMD EPYC, Intel Xeon).", "levels of the glass in our DFT code, once with HSE06 and twice with dielectric-dependent PBE0, 6 runs (99 atoms): 423 to 873 s each on 16 vCPUs (AMD EPYC, Intel Xeon).", "melt and quench of the film with PET-MAD, 16 runs (122 atoms): 1,343 to 2,650 s each on 4 vCPUs (AMD EPYC).", "relaxation of the sheet on the film with PET-MAD and D3, 16 runs (158 atoms): 455 to 1,662 s each on 4 vCPUs (AMD EPYC).", "r²SCAN+rVV10 relaxation of the stack in our DFT code, 16 runs (158 atoms): 114 to 162 s each on 16 vCPUs (AMD EPYC)."]}